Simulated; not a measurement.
{"formula": "C4H3BF2LiNO4", "space_group": "Pnma", "property": "electric field gradients and quadrupole couplings", "method": {"name": "r²SCAN+rVV10", "program": "dft", "known_error": "In our tests on 74 crystals, 83 quadrupole couplings of various elements lay typically 10% from the measured ones, and within 25% four times in five, though small ones can be far off."}, "notes": ["The gradients are for atoms at rest. Vzz is the tensor's principal value of largest size. A coupling is the size of eQVzz/h, for the isotope's tabulated quadrupole moment Q (Stone, IAEA, INDC(NDS)-0833, 2021). A site's number counts its element's sites in the structure's order.", "Our tests had no ²H, and no ¹⁴N in a molecule. Where water or a CH₃, NH₃ or NH₄ group turns, a measured coupling is an average, and can be far smaller.", "The remaining notes are on the crystal's structure and ground state.", "The gap in r²SCAN+rVV10 is typically 20 to 30% too narrow, by our tests."], "structure": {"cell": {"a": 7.944, "b": 6.077, "c": 14.473}, "sites": [["Li", "4c", 0.0383, 0.25, 0.0291], ["B", "4c", 0.0824, 0.25, 0.6923], ["C", "4c", 0.1027, 0.25, 0.4158], ["C", "4c", 0.4224, 0.25, 0.0755], ["C", "8d", 0.0653, 0.1246, 0.8413], ["O", "8d", 0.0558, 0.0181, 0.9124], ["O", "8d", 0.0759, 0.0541, 0.7573], ["N", "4c", 0.2785, 0.25, 0.0664], ["H", "4c", 0.1378, 0.25, 0.3429], ["H", "8d", 0.1538, 0.1037, 0.4491], ["F", "4c", 0.2298, 0.25, 0.6436], ["F", "4c", 0.4426, 0.25, 0.8635]], "relaxed_in": "r²SCAN+rVV10", "starting_structure": "a measured one from the Crystallography Open Database"}, "values": {"sites": {"Li": {"Vzz_1e21_V_per_m2": 0.034, "asymmetry": 0.18, "isotope": "7Li", "quadrupole_coupling_size_MHz": 0.033, "highest_NQR_line_MHz": 0.016}, "B": {"Vzz_1e21_V_per_m2": 0.61, "asymmetry": 0.36, "Vzz_axis": "along b", "isotope": "11B", "quadrupole_coupling_size_MHz": 0.597, "highest_NQR_line_MHz": 0.305}, "C1": {"Vzz_1e21_V_per_m2": 2.17, "asymmetry": 0.09}, "C2": {"Vzz_1e21_V_per_m2": -4.22, "asymmetry": 0.01}, "C3": {"Vzz_1e21_V_per_m2": 3.67, "asymmetry": 0.62}, "O1": {"Vzz_1e21_V_per_m2": -13.5, "asymmetry": 0.25, "isotope": "17O", "quadrupole_coupling_size_MHz": 8.36, "highest_NQR_line_MHz": 2.48}, "O2": {"Vzz_1e21_V_per_m2": 10.6, "asymmetry": 0.3, "isotope": "17O", "quadrupole_coupling_size_MHz": 6.55, "highest_NQR_line_MHz": 1.93}, "N": {"Vzz_1e21_V_per_m2": -6.85, "asymmetry": 0.04, "isotope": "14N", "quadrupole_coupling_size_MHz": 3.39, "highest_NQR_line_MHz": 2.58}, "H1": {"Vzz_1e21_V_per_m2": 2.75, "asymmetry": 0.04, "isotope": "2H", "quadrupole_coupling_size_MHz": 0.19, "highest_NQR_line_MHz": 0.144}, "H2": {"Vzz_1e21_V_per_m2": 2.75, "asymmetry": 0.05, "isotope": "2H", "quadrupole_coupling_size_MHz": 0.19, "highest_NQR_line_MHz": 0.145}, "F1": {"Vzz_1e21_V_per_m2": 14.9, "asymmetry": 0.03}, "F2": {"Vzz_1e21_V_per_m2": 14.6, "asymmetry": 0.03}}}, "ground_state": {"method": "r²SCAN+rVV10", "program": "dft", "energy_above_hull_meV_per_atom": 183, "magnetic_order": "none"}, "notes_on_the_results": {"notes": ["By Löwdin's projections, B's p orbital along the axis of Vzz holds 0.54 electrons, and the two across it 0.52 each on average. These counts move charge from anions to cations, so they compare only between sites with like neighbours, and to about 0.03 electron. In our tests an imbalance of under 0.2 electron followed the gradient poorly.", "The remaining notes are on the crystal's structure and ground state.", "Its volume ends 5% smaller than in the measured structure from which it began. The calculation leaves out thermal and zero-point expansion."]}, "run_times": {"this_property": ["r²SCAN+rVV10 single point with electric field gradients (64 atoms, 60 k-points): 20 s on 16 vCPUs (AMD EPYC).", "r²SCAN+rVV10 single point (64 atoms, 60 k-points): 26 s on 16 vCPUs (AMD EPYC).", "Together these used 12 vCPU-minutes."]}}